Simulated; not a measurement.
{"formula": "Y3Mg3CuAuZn", "space_group": "P-6", "property": "relaxed structure and formation energy", "method": {"name": "r²SCAN", "program": "our DFT code", "known_error": "On alloys and other crystals with few anions or none in our tests, it missed measured formation enthalpies by 0.05 eV per atom and volumes by 1.5% on average. Its competing phases and elements may have used one too. Put on one zero, their energies agreed within 0.13 meV per atom in nine of ten, but about one magnetic run in fifty ended in another state."}, "notes": ["A learned potential took the relaxation's first steps, and DFT finished it. No distortion of lower symmetry was looked for, except any that an order of spins or orbitals brings, so the crystal may be unstable against one.", "The values with spin–orbit coupling rest on a further run, with no atom moved. All the others leave it out. In our tests on six compounds, our DFT code and VASP differed by 0.01 eV per atom on average in the coupling's effect on the formation energy.", "The hull is built from a list of measured and predicted phases of these elements, in the same method. Most of those were relaxed by a learned potential and then loosely by DFT, which in a few left the potential's cell as it was.", "In our tests the cohesive energies of 22 transition metals missed by 0.4 eV per atom on average, and a compound carries its elements' errors in proportion.", "The states at the Fermi level are averaged over about 0.1 eV.", "The formation energy is relative to hcp Y (ferromagnetic in r²SCAN, unlike the real metal; the moments lower that metal by about 40 meV per Y atom), hcp Mg, fcc Cu, fcc Au and hcp Zn.", "Our list of phases has no other structure of this formula, so none was compared."], "values": {"formation_energy_eV_per_atom": -0.425, "energy_above_hull_meV_per_atom": 2, "cohesive_energy_eV_per_atom": 3.35, "band_gap_eV": 0.0, "states_at_fermi_level_per_eV_per_atom": 0.82, "unenhanced_sommerfeld_coefficient_mJ_per_K2_per_mol_of_atoms": 1.92, "density_g_per_cm3": 5.52, "volume_Å3_per_atom": 22.23, "magnetic_order": "none", "formation_energy_with_spin_orbit_eV_per_atom": -0.438, "band_gap_with_spin_orbit_eV": 0.0, "states_at_fermi_level_with_spin_orbit_per_eV_per_atom": 0.78, "dimensions_of_bonding": 3, "is_polar": false, "nearest_neighbours_Å": {"Mg–Cu": 2.72, "Mg–Zn": 2.93, "Mg–Au": 2.95, "Y–Au": 3.03}, "neighbours": {"Y": "2 Au at 3.03 Å, 2 Zn at 3.07 Å, 1 Cu at 3.10 Å and 6 Mg (2 at 3.33 and 4 at 3.37 Å)", "Mg": "2 Cu at 2.72 Å, 1 Zn at 2.93 Å, 1 Au at 2.95 Å, 2 Mg at 3.14 Å and 6 Y (2 at 3.33 and 4 at 3.37 Å)", "Cu": "6 Mg at 2.72 Å and 3 Y at 3.10 Å", "Au": "3 Mg at 2.95 Å and 6 Y at 3.03 Å", "Zn": "3 Mg at 2.93 Å and 6 Y at 3.07 Å"}, "shortest_distances_of_other_pairs_Å": {"Y–Y": 3.91}, "lowest_mixture_of_other_formulas": [{"formula": "Y3Mg3CuAu2", "space_group": "P-62m", "share_of_atoms": 0.5, "formation_energy_eV_per_atom": -0.569, "structure_is_from": "OQMD"}, {"formula": "Y3Mg3CuZn2", "space_group": "P-62m", "share_of_atoms": 0.5, "formation_energy_eV_per_atom": -0.284, "structure_is_from": "OQMD"}], "energy_above_that_mixture_meV_per_atom": 2}, "structure": {"cell": {"a": 7.555, "c": 4.048}, "sites": [["Y", "3j", 0.0039, 0.4121, 0], ["Mg", "3k", 0.2406, 0.2388, 0.5], ["Cu", "1a", 0, 0, 0], ["Au", "1d", "1/3", "2/3", 0.5], ["Zn", "1f", "2/3", "1/3", 0.5]], "relaxed_in": "r²SCAN", "before_relaxation": {"source": "a calculated one from the Open Quantum Materials Database", "space_group": "P-6", "cell": {"a": 7.544, "c": 4.071}, "sites": [["Y", "3j", 0.0013, 0.4095, 0], ["Mg", "3k", 0.2408, 0.2406, 0.5], ["Cu", "1a", 0, 0, 0], ["Au", "1d", "1/3", "2/3", 0.5], ["Zn", "1f", "2/3", "1/3", 0.5]]}}, "notes_on_the_results": {"notes": ["No lower state came from starting with parallel or opposed spins. The first, coarse run had moments, which died in the relaxation."]}, "run_times": {"relaxation_and_ground_state": ["The learned potential PET-MAD, first guess at the structure, which DFT may not use (9 atoms): 15 s on 4 vCPUs (Intel Xeon).", "Our DFT code, r²SCAN single point, 8 runs (9 atoms): from 13 s (225 k-points, light settings) to 30 s (54 k-points, spin-polarised) on 4 vCPUs (AMD EPYC), summing to 2.9 min.", "Our DFT code, r²SCAN single point, 5 runs (spin-polarised, light settings): from 14 s (9 atoms, 225 k-points) to 47 s (18 atoms, 162 k-points) on 16 vCPUs (AMD EPYC), summing to 2.7 min.", "Our DFT code, r²SCAN relaxation, 2 runs (9 atoms, 225 k-points, spin-polarised, 4 steps): 17 to 19 s each on 16 vCPUs (AMD EPYC).", "Our DFT code, r²SCAN single point with band energies (9 atoms, 270 k-points, bands at 142 k-points): 16 s on 16 vCPUs (AMD EPYC).", "Our DFT code, r²SCAN single point with density of states (9 atoms, 112 k-points, 896-point k-mesh for the density of states): 24 s on 4 vCPUs (AMD EPYC).", "Our DFT code, r²SCAN+SOC single point with density of states (9 atoms, 112 k-points, 896-point k-mesh for the density of states): 32 s on 16 vCPUs (AMD EPYC).", "Together these used 79 vCPU-minutes."]}}